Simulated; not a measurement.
{"formula": "La3PSe2", "space_group": "C2/m", "property": "relaxed structure and formation energy", "method": {"name": "r²SCAN+rVV10", "program": "dft"}, "notes": ["A learned potential took the relaxation's first steps, and DFT finished it. No distortion of lower symmetry was looked for, except any that an order of spins or orbitals brings, so the crystal may be unstable against one.", "The hull is built from a list of measured and predicted phases of these elements, in the same method. Most of those were relaxed by a learned potential and then loosely by DFT, which in a few left the potential's cell as it was.", "The states at the Fermi level are averaged over about 0.1 eV.", "A label such as La1 counts that element's sites, in the structure's order.", "The formation energy is relative to double hcp La, black P (measured enthalpies usually start from red P or else from white P, which lies higher) and trigonal Se."], "caution": "Some of these results are doubtful; see the notes after them.", "values": {"formation_energy_eV_per_atom": -2.186, "energy_above_hull_meV_per_atom": 0, "cohesive_energy_eV_per_atom": 5.79, "band_gap_eV": 0.0, "states_at_fermi_level_per_eV_per_atom": 0.42, "unenhanced_sommerfeld_coefficient_mJ_per_K2_per_mol_of_atoms": 0.99, "density_g_per_cm3": 6.0, "volume_Å3_per_atom": 27.95, "magnetic_order": "none", "dimensions_of_bonding": 3, "is_polar": false, "nearest_neighbours_Å": {"La–P": 2.96, "La–Se": 3.03}, "neighbours": {"La1": "2 P at 2.96 Å and 4 Se (1 at 3.03, 1 at 3.04 and 2 at 3.10 Å) [LaP₂Se₄ octahedron, angles 86 to 93°]", "La2": "2 P at 2.96 Å and 4 Se (2 at 3.05, 1 at 3.11 and 1 at 3.12 Å) [LaP₂Se₄ octahedron, angles 86 to 93°]", "P": "6 La at 2.96 Å", "Se1": "6 La (2 at 3.04 and 4 at 3.05 Å)", "Se2": "6 La (2 at 3.03 and 4 at 3.11 Å)", "Se3": "6 La (2 at 3.05, 2 at 3.10 and 2 at 3.12 Å)"}, "lowest_mixture_of_other_formulas": [{"formula": "La8P3Se5", "space_group": "R-3m", "share_of_atoms": 0.8, "formation_energy_eV_per_atom": -2.171, "structure_is_by_analogy": true}, {"formula": "La6PSe5", "space_group": "C2/m", "share_of_atoms": 0.2, "formation_energy_eV_per_atom": -2.236, "structure_is_from": "Alexandria"}], "energy_above_that_mixture_meV_per_atom": -2}, "structure": {"cell": {"a": 7.415, "b": 12.847, "c": 7.463, "beta": 109.37}, "sites": [["La", "4i", 0.2639, 0, 0.7628], ["La", "8j", 0.249, 0.3285, 0.762], ["P", "4g", 0, 0.3331, 0], ["Se", "2a", 0, 0, 0], ["Se", "2d", 0, 0.5, 0.5], ["Se", "4h", 0, 0.1642, 0.5]], "relaxed_in": "r²SCAN+rVV10", "before_relaxation": {"source": "a guess, made by putting other elements into another crystal's structure, and relaxing or resizing it with learned potentials", "space_group": "C2/m", "cell": {"a": 7.411, "b": 12.824, "c": 7.533, "beta": 109.12}, "sites": [["La", "4i", 0.2647, 0, 0.7644], ["La", "8j", 0.2498, 0.3283, 0.764], ["P", "4g", 0, 0.3332, 0], ["Se", "2a", 0, 0, 0], ["Se", "2d", 0, 0.5, 0.5], ["Se", "4h", 0, 0.1641, 0.5]]}}, "notes_on_the_results": {"notes": ["Through its 2 P and 4 Se, each La shares edges with 12 La, and corners with 6 La (La–P/Se–La 177 to 180°).", "Learned potentials relaxed some other structures of this formula and put them higher, and DFT didn't calculate them, so one may still be lower. The nearest is in space group Immm, and is estimated to lie about 10 meV per atom higher.", "The relaxed crystal is itself among the listed phases, one built by analogy with a form of La₃PTe₂.", "No lower state came from starting with parallel spins."], "on_the_method": {"known_error": "On compounds with a large volume per atom in our tests, it missed measured formation enthalpies by 0.06 eV per atom and volumes by 1.7% on average. Its competing phases and elements may have used any of our builds. Put on one zero, their energies agreed within 0.13 meV per atom in nine of ten, but about one magnetic run in fifty ended in another state."}}, "run_times": {"relaxation_and_ground_state": ["The learned potential PET-MAD, first guess at the structure, which DFT may not use (12 atoms): 11 s on 4 vCPUs (AMD EPYC).", "r²SCAN+rVV10 single point (12 atoms, 3×3×3 k-mesh, spin-polarised): 22 s on 4 vCPUs (AMD EPYC).", "r²SCAN+rVV10 single point, 4 runs (12 atoms): from 7 s (96 k-points, light settings) to 18 s (288 k-points) on 16 vCPUs (AMD EPYC), summing to 48 s.", "r²SCAN+rVV10 relaxation (12 atoms, 5×5×5 k-mesh, 4 steps): 14 s on 16 vCPUs (AMD EPYC).", "r²SCAN+rVV10 single point with band energies (12 atoms, 135 k-points, bands at 211 k-points): 28 s on 16 vCPUs (AMD EPYC).", "Together these used 26 vCPU-minutes."]}}